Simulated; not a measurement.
{"formula": "Ag8SnSe6", "space_group": "Pmn2_1", "property": "relaxed structure and ground state", "method": {"name": "PBEsol", "program": "VASP 6.6.1", "in_general": "The crystal is relaxed with density functional theory in VASP, a plane-wave PAW code, using PBEsol, a GGA functional, with spin. DFT starts from a learned potential's guess (PET-MAD or PET-OMat) where that lies near the starting structure, and from the starting structure too where the guess goes far. A few collinear magnetic orders are tried wherever a moment survives, and the relaxation keeps the starting symmetry unless such an order lowers it. All this is at 0 K, for perfectly ordered crystals, without zero-point energy, spin–orbit coupling, a Hubbard U or long-range dispersion forces. VASP gives the energies, forces and stresses, and our own optimiser moves the atoms and the cell, with the stress corrected for the finite cutoff."}, "structure": {"cell": {"a": 7.981, "b": 7.674, "c": 10.862}, "sites": [["Ag", "2a", 0, 0.1277, 0], ["Ag", "2a", 0, 0.2075, 0.4262], ["Ag", "4b", 0.226, 0.6784, 0.0958], ["Ag", "4b", 0.2135, 0.6119, 0.8253], ["Ag", "4b", 0.1894, 0.0364, 0.2209], ["Sn", "2a", 0, 0.7491, 0.4761], ["Se", "2a", 0, 0.3219, 0.2011], ["Se", "2a", 0, 0.4988, 0.6293], ["Se", "2a", 0, 0.7945, 0.9556], ["Se", "2a", 0, 1.0103, 0.6175], ["Se", "4b", 0.2372, 0.2527, 0.8471]], "relaxed_in": "PBEsol", "starting_structure": "a measured one from the Crystallography Open Database", "before_relaxation": {"space_group": "Pmn2_1", "cell": {"a": 7.917, "b": 7.822, "c": 11.045}, "sites": [["Ag", "2a", 0, 0.1106, 0], ["Ag", "2a", 0, 0.2229, 0.4368], ["Ag", "4b", 0.1839, 0.6562, 0.1106], ["Ag", "4b", 0.2044, 0.6023, 0.8099], ["Ag", "4b", 0.2058, 0.0287, 0.2284], ["Sn", "2a", 0, 0.7501, 0.4726], ["Se", "2a", 0, 0.303, 0.1999], ["Se", "2a", 0, 0.497, 0.6628], ["Se", "2a", 0, 0.784, 0.9569], ["Se", "2a", 0, 0.992, 0.6109], ["Se", "4b", 0.2387, 0.2485, 0.8506]]}}, "values": {"volume_Å3_per_atom": 22.17, "density_g_per_cm3": 7.27, "formation_energy_eV_per_atom": -0.107, "band_gap_eV": 0.0, "magnetic_order": "none"}, "measured": ["Measured at an unlisted temperature: a = 7.917 Å, b = 7.822 Å and c = 11.045 Å (Gulay et al., Journal of Alloys and Compounds, 2002; COD 1509989). The relaxed volume is 2.7% smaller. In the measured cell, the relaxed fractional coordinates put the farthest atom 0.40 Å from its measured place. One Ag atom's nearest neighbours in the measured crystal include Se at 2.44 Å, and in the relaxed one those two lie 2.86 Å apart."], "notes_on_the_results": {"notes": ["Relaxed Ag₈SnSe₆: space group Pmn2_1, 30 atoms in the primitive cell, 22.17 Å³ per atom, 7.27 g/cm³", "Neighbours: Ag1 has 4 Se (1 at 2.60, 1 at 2.64 and 2 at 2.70 Å) and 2 Ag at 2.92 Å [AgSe₄, with angles of 89, 104, 108 and 135°]. Ag2 has 3 Se (1 at 2.57, 1 at 2.60 and 1 at 3.14 Å) and 6 Ag (2 at 2.89, 2 at 2.99 and 2 at 3.00 Å). Ag3 has 5 Se (3 at 2.52 to 2.80 and 2 at 3.25 to 3.47 Å) and 4 Ag at 2.98 to 3.38 Å. Ag4 has 4 Se at 2.62 to 2.86 Å and 3 Ag (1 at 2.89, 1 at 2.98 and 1 at 3.03 Å) [AgSe₄, with angles of 79 to 136°]. Ag5 has 3 Se (2 at 2.67 and 1 at 2.74 Å) and 5 Ag at 2.92 to 3.08 Å. Sn has 4 Se (2 at 2.52, 1 at 2.53 and 1 at 2.54 Å) [SnSe₄ tetrahedron, angles 102 to 113°]. Se1 has 8 Ag (6 at 2.60 to 2.70 and 2 at 3.47 Å). Se2 has 1 Sn at 2.54 Å and 5 Ag (2 at 2.60, 2 at 2.86 and 1 at 3.14 Å). Se3 has 5 Ag (2 at 2.52, 1 at 2.60 and 2 at 2.62 Å). Se4 has 1 Sn at 2.53 Å and 5 Ag (1 at 2.57, 2 at 2.74 and 2 at 3.25 Å). Se5 has 1 Sn at 2.52 Å and 4 Ag at 2.67 to 2.80 Å. The shortest Ag–Sn distance is 3.56 Å.", "DFT ends in this structure both from the starting structure and from a learned potential's guess.", "Formation energy: −0.107 eV per atom, from fcc Ag (space group Fm-3m), white Sn (space group I4_1/amd; PBEsol puts this form 30 meV per atom lower than grey Sn) and trigonal Se (space group P3_121).", "Magnetism: no moments. No lower state came from starting with parallel spins.", "Band gap (PBEsol): none, or under 0.05 eV, as the valence and conduction bands touch or nearly do. The density of states at the Fermi level, averaged over about 0.1 eV, is under 0.02 per eV per atom."]}, "run_times": {"this_calculation": ["The learned potential PET-MAD, first guess at the structure, which DFT may not use (30 atoms): 13 s on 4 vCPUs (AMD EPYC).", "VASP, PBEsol single point, 5 runs (30 atoms): from 4.8 min (36 k-points, light settings) to 11 min (72 k-points) on 32 vCPUs, summing to 35 min.", "The learned potential PET-OMat, finite-difference Hessian to precondition DFT's relaxation, 2 runs (30 atoms): 9 to 14 s each on 4 vCPUs.", "VASP, PBEsol relaxation, 2 runs (30 atoms): 35 min (36 k-points, 6 steps) and 64 min (18 k-points, 14 steps) on 32 vCPUs (AMD EPYC).", "VASP, PBEsol single point with band energies (30 atoms, 72 k-points, bands at 220 k-points): 75 min on 32 vCPUs (AMD EPYC).", "Together these used 111 vCPU-hours."]}}